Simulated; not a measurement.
{"formula": "Ca6N3IF2", "space_group": "P-3m1", "property": "refractive index and optical absorption", "method": {"name": "r²SCAN with spin–orbit coupling, by independent particles, with the shift that would give HSE06's gap without the coupling, and without excitons, local fields or phonons", "program": "dft", "known_error": "In our tests it missed 15 measured gaps of compounds of Tl, Pb or Bi by 0.4 eV on average, mostly too low, and eight refractive indices were 4% too high."}, "notes": ["Each transition is smeared by 0.1 eV, which limits how well an onset is placed.", "The onsets share the error of HSE06's gap. In our tests on 150 semiconductors to which it gave 1 to 4 eV, HSE06 missed the measured gap by 0.3 eV on average, and was up to about 1 eV too narrow in ionic ones.", "The remaining notes are on the crystal's structure and ground state.", "The gap in r²SCAN is typically 20 to 30% too narrow, by our tests.", "With spin–orbit coupling a gap in r²SCAN is usually too narrow, so it needn't be nearer the real one than the gap without."], "structure": {"cell": {"a": 3.63, "c": 18.588}, "sites": [["Ca", "2c", 0, 0, 0.2346], ["Ca", "2d", "1/3", "2/3", 0.0659], ["Ca", "2d", "1/3", "2/3", 0.6336], ["N", "1a", 0, 0, 0], ["N", "2d", "1/3", "2/3", 0.3004], ["I", "1b", 0, 0, 0.5], ["F", "2d", "1/3", "2/3", 0.8498]], "relaxed_in": "r²SCAN", "starting_structure": "a calculated one, made by putting other elements into a structure from the Materials Project or the Crystallography Open Database and relaxing it with the learned potential PET-OMat"}, "values": {"refractive_index_at_long_wavelengths": 2.13, "electronic_permittivity": 4.53, "refractive_index_at_589_nm": 2.24, "refractive_index_at_589_nm_by_polarisation": {"across c": 2.23, "along c": 2.27}, "birefringence_at_long_wavelengths": 0.033, "birefringence_at_589_nm": 0.034, "abbe_number": null, "onset_of_direct_absorption_at_1_per_μm_eV": 3.03, "onset_above_band_gap_eV": 0.64, "onset_of_direct_absorption_at_10_per_μm_eV": 3.55, "direct_absorption_at_589_nm_per_μm": 0, "efficiency_of_an_ideal_solar_cell_0.5_μm_thick_by_direct_absorption_percent": 4.3}, "ground_state": {"method": "r²SCAN", "program": "dft", "energy_above_hull_meV_per_atom": 28, "magnetic_order": "none"}, "notes_on_the_results": {"notes": ["Every transition is moved up by 0.48 eV, which without the coupling would make the least direct gap 2.70 eV, as in HSE06. The coupling narrows r²SCAN's least direct gap by 0.31 eV, to 1.90 eV, which the shift makes 2.39 eV. It narrows r²SCAN's band gap by 0.31 eV, and the same change turns the 2.70 eV in HSE06 into 2.39 eV.", "Direct absorption that is under 1 per μm, but can still matter in a thick piece, begins at the least direct gap of 2.39 eV.", "Some polarisation reaches 1 per μm at 2.98 eV, and at 3.40 eV all of them do, a spread of 0.42 eV. By axis, it is first reached at 2.98 eV across c and 3.40 eV along c.", "Up to 9 eV, the mean ε₂, smoothed by 0.1 eV, has peaks of 4.8 at 5.0 eV, 5.7 at 7.6 eV and 6.0 at 8.7 eV.", "The mean index rises by 0.1031 from 656 to 486 nm, for an Abbe number of 12.1, which doesn't count, since the crystal absorbs at or near those wavelengths.", "Sunlight (AM1.5G) offers 7.7 mA/cm² above the band gap of 2.39 eV, of which a film 500 nm thick on a mirror, with no reflection at its front, absorbs 2.3. With only the radiative loss of a perfect absorber with that gap, a film's efficiency would be 4.3%.", "Without the coupling, by the same functional and shift, absorption would reach 1 per μm at 3.04 eV, which is 0.34 eV above its band gap of 2.70 eV; the spread between polarisations would be 0.41 eV; the index at 589 nm would be 2.24; a film's efficiency would be 4.8%."]}, "run_times": {"this_property": ["r²SCAN single point (12 atoms, 98 k-points): 16 s on 4 vCPUs (Intel Xeon).", "HSE06 single point with band energies (12 atoms, 98 k-points, bands at 4 k-points): 59 s on 16 vCPUs (Intel Xeon).", "r²SCAN+SOC single point with band energies (12 atoms, 98 k-points, with a search for the band edges over many further k-points): 10 s on 16 vCPUs (Intel Xeon).", "r²SCAN+SOC single point with independent-particle optics (12 atoms, 144 k-points, 9,216-point k-mesh for the optics, 252 bands): 19 min on 16 vCPUs (Intel Xeon).", "r²SCAN single point with independent-particle optics (12 atoms, 144 k-points, 9,216-point k-mesh for the optics, 126 bands): 1.9 min on 16 vCPUs (Intel Xeon).", "r²SCAN single point with independent-particle optics (12 atoms, 144 k-points, 126 bands, k·p interpolation between the k-points): 95 s on 4 vCPUs (Intel Xeon).", "Together these used 6.0 vCPU-hours."]}}